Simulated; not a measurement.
{"fragment": "CH3CHCH2", "formula": "C3H6", "covered_by": "Si*, 14 in the cell, or 13.4 a nm²", "face": "δ-Ni₂Si(100)", "about": "Part of a network of reactions for the thermal atomic layer deposition of Ni2Si on itself. The slab was cut from the crystal at rev-vdW-DF2's lattice (a = 5.016, b = 3.715, c = 7.040 Å), and is 6.9 Å thick, with its lowest 44% of atoms held and Ni outermost. In rev-vdW-DF2 it had the lowest surface energy, by only 1 to 3%, of 57 endings of 9 low-index faces that aren't polar, each in its smallest cell, at chemical potentials midway between those of the film's equilibria with its two neighbouring solids. In rev-vdW-DF2's tests of this slab with Cl, CO and an adatom, a finer k-mesh than the energies' moved an energy of adsorption by up to 0.007 eV (0.5%), a wider cell (where the site was the same) by 0.009 eV (0.7%), and more held layers by 0.07 eV (5.0%), where the percentages are of those energies' mean size. The film is taken to be this form of the crystal, though it may grow in another, or be amorphous.", "method": "Plane-wave PAW DFT in our DFT code. rev-vdW-DF2 made the structures and vibrations, from starts that learned potentials proposed, and r²SCAN+rVV10, optB88-vdW and RPBE are single points on those structures. optB88-vdW is close kin to rev-vdW-DF2, so their agreement shows little. RPBE has no dispersion, so it binds large fragments too weakly, to the slab and to each other. A star marks what is adsorbed. Energies are electronic, with no zero-point energy unless they say so. PET-MAD ran with D3 dispersion. The slab is Ni48Si24, with its lowest 32 atoms held, in a cell of 1.05 nm² by 25 Å, with a dipole correction. Its k-mesh is 2×2 shifted for structures and 3×3 for energies, which are extrapolated from a Gaussian smearing of 0.2 eV. Each energy had a search for lower electronic states. rev-vdW-DF2's also tested for a magnet, and the other methods have spin only where it found one. In a bond or a structure the slab's atoms are marked (s) and the layer's (l), and z is from the slab's highest atom under the layer alone. Atoms count as bonded within 1.22 times the sum of their covalent radii plus 0.1 Å, and hollows of different stacking aren't told apart. Wavenumbers are with the slab held still, so by the reduced mass the stretch of a bond to one of its atoms is too low, by up to about half where that atom is much the lighter. The layer is held still too, so the stretch of a heavy atom's bond to one of its light atoms can be several times too low. The layer serves as the surface. Its atoms stay near their places in the lowest arrangement found in which all touch the slab, and none of the slab's moves by over about 1.8 Å. Each energy is taken against that layer alone. Whatever the equation names is added to the whole layer. Whether such a layer would form, or last at a process's temperature, isn't tested here.", "the_layer_alone_in_rev-vdW-DF2": {"copies_by_their_bonds": {"Si to 2 Ni": 4, "Si to 3 Ni and 2 Si": 4, "Si to 2 Ni and 1 Si": 2, "Si to 3 Ni and 1 Si": 2, "Si to 1 Ni": 2}, "contacts_of_bonding_length_between_copies": {"Si–Si": 18}}, "known_errors": ["Against 9 binding energies of H, O and small molecules on Ru, Rh and Ir, derived from measurements, the mean absolute error was 0.33 eV (29% of the mean size) in rev-vdW-DF2, 0.49 (43%) in r²SCAN+rVV10, 0.33 (29%) in optB88-vdW and 0.29 (25%) in RPBE. In rev-vdW-DF2, all of them were too strong. RPBE's error is mostly that of NH₃ and two alkanes, which it binds too weakly or not at all. In rev-vdW-DF2, 7 differences between them of over 0.2 eV (0.61 on average) were 25% off, and 100% had the right sign. So rev-vdW-DF2 missed our pass mark (0.2 eV and 25%, with differences under 50% off and 85% right in sign). Trends between faces are barely tested. No measured case had a halogen, a precursor or a large ligand, or was on Mo or a compound.", "That check is of clean faces. Among spectators only two values were checked, water's binding among O on Ru and CO's barrier to burning among O on Rh (with 0.44 of a layer, against the measured 0.5), and the mean absolute error was 0.18 eV (20% of the mean size) in rev-vdW-DF2, 0.33 (37%) in r²SCAN+rVV10, 0.18 (21%) in optB88-vdW and 0.27 (30%) in RPBE. These are too few for a pass.", "A lower arrangement may exist. A fragment that is no step's reactant has seldom had such a start.", "Of 161 random states and tops on covered faces, a search twice as long from another seed found one lower by over 0.1 eV for 29 (18%), by 1.12 eV at most, and only a higher one for 25. It found one for 1 of the 2 that had none.", "In 14 random cases with no spin in the narrower cells, VASP's r²SCAN+rVV10 gave the saddles' heights over their two ends within 0.008 eV of this program's on average (1.0% of their mean size), and 0.04 eV at worst."], "search": "The learned potential PET-MAD relaxed 112 starts, and then 64 changes to the lowest. Another learned potential relaxed the lowest again, with more starts. DFT relaxed 4 of the proposed structures.", "reaction": "CH3CHCH2(g) → CH3CHCH2*", "its_energy_eV": {"covered": {"rev-vdW-DF2": -1.77, "r²SCAN+rVV10": -2.06, "optB88-vdW": -1.82, "RPBE": -0.99, "range": "1.07 eV, 64% of their mean size (0.29 eV without RPBE)", "signs": "agree"}, "clean": {"rev-vdW-DF2": -1.38, "r²SCAN+rVV10": -1.55, "optB88-vdW": -1.37, "RPBE": -0.62}}, "rise_from_the_clean_face_eV": {"rev-vdW-DF2": -0.39, "r²SCAN+rVV10": -0.51, "optB88-vdW": -0.45, "RPBE": -0.37, "range": "0.14 eV, 33% of their mean size (0.12 eV without RPBE)", "signs": "agree"}, "in_rev-vdW-DF2": {"bonded": "C to 1 Si (×2)", "bonded_on_the_clean_face": "C to 1 Ni (×2)", "bonds_to_the_slab_Å": {"C1–Si(l)": [1.9], "C4–Si(l)": [1.93]}, "own_bonds_Å": {"C1–H2": 1.11, "C1–H3": 1.1, "C1–C4": 1.54, "C4–H5": 1.11, "C4–C6": 1.53, "C6–H7": 1.1, "C6–H8": 1.1, "C6–H9": 1.1}, "bader_charge_e": -1.23, "bader_charges_e": {"C1": -0.67, "H2": 0.01, "H3": 0.01, "C4": -0.59, "H5": -0.01, "C6": 0.02, "H7": -0.0, "H8": -0.0, "H9": -0.01}, "work_function_eV": {"the_layer_alone": 4.92, "with_it": 4.5}, "structure_Å": "C1 0.00 0.00 3.17; H2 0.13 -1.09 3.32; H3 -0.60 0.38 4.01; C4 1.37 0.69 3.07; H5 1.22 1.79 3.05; C6 2.29 0.34 4.24; H7 1.82 0.59 5.20; H8 3.25 0.87 4.19; H9 2.51 -0.75 4.26; Si(l) -0.94 0.24 1.53; Si(l) 2.09 0.23 1.34"}, "doubts": ["Some of these results are doubtful; see the notes after them."], "notes_on_the_results": {"doubts": ["CH3CHCH2* moves an atom of the slab or the layer by 0.76 Å, so it doesn't simply lie on the face as that was cut."]}, "run_times": ["a search for a fragment's layers with the learned potential PET-MAD (97 atoms): 3,870 s on 16 vCPUs (AMD EPYC).", "anneals by molecular dynamics, and relaxations with a learned potential, and not DFT (86 atoms): 100 s on one shared H100.", "relaxations with a learned potential, and not DFT, 2 runs (86 to 95 atoms): 1 to 24 s each on one shared H100.", "rev-vdW-DF2 relaxation of a slab in our DFT code, 9 runs (86 to 95 atoms): 56 to 398 s each on 16 vCPUs (AMD EPYC, Intel Xeon).", "rev-vdW-DF2 single point on a slab in our DFT code, with a search for lower electronic states, 4 runs (86 to 95 atoms): 45 to 583 s each on 16 vCPUs (AMD EPYC, Intel Xeon).", "a search for a fragment's poses with the learned potential PET-MAD (95 atoms): 655 s on 16 vCPUs (Intel Xeon).", "r²SCAN+rVV10 single point on a slab in our DFT code, with a search for lower electronic states, 2 runs (86 to 95 atoms): 115 to 444 s each on 16 vCPUs (AMD EPYC, Intel Xeon).", "optB88-vdW single point on a slab in our DFT code, with a search for lower electronic states, 2 runs (86 to 95 atoms): 66 to 116 s each on 16 vCPUs (Intel Xeon).", "RPBE single point on a slab in our DFT code, with a search for lower electronic states, 2 runs (86 to 95 atoms): 49 to 58 s each on 16 vCPUs (AMD EPYC).", "rev-vdW-DF2 force constants of an adsorbate by finite differences in our DFT code, 2 runs (95 atoms): 789 to 1,635 s each on 16 vCPUs (Intel Xeon)."]}